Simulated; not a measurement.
{"formula": "Hg3InAsSCl4", "space_group": "P6_3mc", "property": "Bader charges", "method": {"name": "r²SCAN+rVV10, with Bader's analysis of the density", "program": "our DFT code", "known_error": "In our tests on over 100 crystals, our DFT code's and VASP's mean charges of an element differed by 0.01 e in the median, and by about 0.3 e at most, in perchlorates, where our DFT code's match a calculation with all the electrons."}, "notes": ["Sites are numbered by element in the order of the structure's list, and are given only where an element's atoms differ by 0.05 e or more.", "A Bader charge is not an oxidation state: in a salt it's usually smaller, and in an alloy it also counts how the atoms share the space.", "Our own script averages the atoms' charges, and gives any maximum of the density on a bond between two like atoms of a non-metal or metalloid to those atoms.", "The values leave out spin–orbit coupling.", "The remaining notes are on the crystal's structure and ground state.", "The gap in r²SCAN+rVV10 is typically 20 to 30% too narrow, by our tests."], "structure": {"cell": {"a": 7.37, "c": 11.732}, "sites": [["Hg", "6c", 0.4984, 0.5016, 0], ["In", "2a", 0, 0, 0.2086], ["As", "2b", "1/3", "2/3", 0.8881], ["S", "2b", "1/3", "2/3", 0.597], ["Cl", "2a", 0, 0, 0.002], ["Cl", "6c", 0.1798, 0.8202, 0.2547]], "relaxed_in": "r²SCAN+rVV10", "starting_structure": "a calculated one from the Open Quantum Materials Database"}, "values": {"mean_charges_e": {"Hg": 0.37, "In": 1.67, "As": 0.19, "S": -0.49, "Cl": -0.62}, "charges_of_unlike_sites_e": {"Cl1": -0.67, "Cl2": -0.61}, "mean_basin_volumes_Å3": {"Hg": 27.8, "In": 16.3, "As": 26.9, "S": 26.8, "Cl": 30.6}}, "ground_state": {"method": "r²SCAN+rVV10", "program": "our DFT code", "energy_above_hull_meV_per_atom": 6, "magnetic_order": "none"}, "run_times": {"this_property": ["Our DFT code, r²SCAN+rVV10 single point with Bader charges (20 atoms, 100 k-points): 79 s on 4 vCPUs (Intel Xeon)."]}}